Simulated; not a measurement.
{"formula": "Zn2V2O7", "space_group": "P-1", "property": "Bader charges", "method": {"name": "r²SCAN, with Bader's analysis of the density", "program": "our DFT code", "known_error": "In our tests on over 100 crystals, our DFT code's and VASP's mean charges of an element differed by 0.01 e in the median, and by about 0.3 e at most, in perchlorates, where our DFT code's match a calculation with all the electrons."}, "notes": ["Sites are numbered by element in the order of the structure's list, and are given only where an element's atoms differ by 0.05 e or more.", "A Bader charge is not an oxidation state: in a salt it's usually smaller, and in an alloy it also counts how the atoms share the space.", "Our own script averages the atoms' charges, and gives any maximum of the density on a bond between two like atoms of a non-metal or metalloid to those atoms.", "The remaining notes are on the crystal's structure and ground state.", "In our tests on thirteen oxides of pentavalent V, the gap in r²SCAN was from 13% narrower than the measured one to 30% wider, and more often wider."], "structure": {"cell": {"a": 5.09, "b": 5.434, "c": 10.569, "alpha": 102.1, "beta": 100.43, "gamma": 102.3}, "sites": [["Zn", "2i", 0.0377, 0.2878, 0.0758], ["Zn", "2i", 0.3825, 0.2363, 0.392], ["V", "2i", 0.012, 0.3942, 0.631], ["V", "2i", 0.4277, 0.1791, 0.8567], ["O", "2i", 0.1232, 0.3843, 0.2728], ["O", "2i", 0.206, 0.8994, 0.4276], ["O", "2i", 0.2167, 0.0703, 0.9535], ["O", "2i", 0.2451, 0.4819, 0.5284], ["O", "2i", 0.2629, 0.6189, 0.0471], ["O", "2i", 0.2593, 0.354, 0.7599], ["O", "2i", 0.4796, 0.9266, 0.7567]], "relaxed_in": "r²SCAN", "starting_structure": "a guess, made by putting other elements into another crystal's structure, and relaxing or resizing it with learned potentials"}, "values": {"mean_charges_e": {"Zn": 1.44, "V": 2.31, "O": -1.07}, "charges_of_unlike_sites_e": {"O1": -1.11, "O2": -0.97, "O3": -1.1, "O4": -1.17, "O5": -1.11, "O6": -1.04, "O7": -0.99}, "mean_basin_volumes_Å3": {"Zn": 9.7, "V": 7.2, "O": 14.6}}, "ground_state": {"method": "r²SCAN", "program": "our DFT code", "energy_above_hull_meV_per_atom": 13, "magnetic_order": "none"}, "notes_on_the_results": {"notes": ["The remaining notes are on the crystal's structure and ground state.", "The crystal lies 13 meV per atom above another structure of this formula, one from the Materials Project in space group C2/c."]}, "run_times": {"this_property": ["Our DFT code, r²SCAN single point with Bader charges (22 atoms, 168 k-points): 24 s on 16 vCPUs (AMD EPYC)."]}}